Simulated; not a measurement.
{"formula": "Li5V(PO4)2F2", "space_group": "P2_1/c", "property": "band gap", "method": {"name": "HSE06, without phonons or spin–orbit coupling", "program": "dft", "known_error": "In our tests on seven magnetic oxides of Ti or V, HSE06's gap was 0.9 to 2.2 eV wider than the measured one."}, "notes": ["Excitations within a partly filled d shell can absorb light far below this gap.", "Coordinates of k are in the reciprocal axes of the conventional cell.", "The remaining notes are on the crystal's structure and ground state.", "r²SCAN+U can choose the wrong magnetic order, or give one to a crystal that really has none."], "caution": "The crystal's structure or ground state is in some doubt; see the notes after the results.", "values": {"band_gap_eV": 3.61, "gap_type": "direct", "valence_top_at": "zone-boundary point k = (0.5, 0, 0)", "conduction_bottom_at": "zone-boundary point k = (0.5, 0, 0)", "least_direct_gap_eV": 3.61, "sizes_of_the_largest_moments_within_atomic_spheres_μB": {"V": 1.55}}, "structure": {"cell": {"a": 6.362, "b": 10.755, "c": 10.357, "beta": 89.95}, "sites": [["Li", "2a", 0, 0, 0], ["Li", "2c", 0, 0, 0.5], ["Li", "4e", 0.0095, 0.166, 0.2689], ["Li", "4e", 0.2408, 0.0825, 0.7724], ["Li", "4e", 0.2446, 0.7237, 0.0258], ["Li", "4e", 0.4628, 0.6629, 0.2556], ["V", "2b", 0.5, 0, 0], ["V", "2d", 0.5, 0, 0.5], ["P", "4e", 0.2405, 0.5792, 0.7443], ["P", "4e", 0.248, 0.2448, 0.5237], ["O", "4e", 0.0454, 0.5122, 0.6951], ["O", "4e", 0.053, 0.1836, 0.4679], ["O", "4e", 0.2379, 0.7181, 0.7159], ["O", "4e", 0.2572, 0.2441, 0.6719], ["O", "4e", 0.261, 0.1186, 0.9744], ["O", "4e", 0.2619, 0.5565, 0.8915], ["O", "4e", 0.4405, 0.5176, 0.6842], ["O", "4e", 0.4426, 0.1766, 0.4651], ["F", "4e", 0.2741, 0.5293, 0.133], ["F", "4e", 0.2889, 0.625, 0.4401]], "relaxed_in": "r²SCAN+U (U = 1 eV on V)", "starting_structure": "a measured one from the Crystallography Open Database"}, "ground_state": {"method": "r²SCAN+U", "program": "dft", "energy_above_hull_meV_per_atom": 5, "band_gap_eV": 1.96, "magnetic_order": "ferrimagnetic", "kind_of_order_is_decided_in_this_method": false}, "notes_on_the_results": {"notes": ["Both edges belong to the spin of the positive moments.", "The valence bands are as high at Γ, to within 0.01 eV.", "The remaining notes are on the crystal's structure and ground state.", "The magnetic order is undecided, since the lowest states are too close to rank with confidence. Its opposed V moments are equal, as in an antiferromagnet, and it counts as ferrimagnetic only because no symmetry relates their sites."]}, "run_times": {"this_property": ["HSE06 single point with band energies (72 atoms, 12 k-points, bands at 6 k-points, spin-polarised): 2.0 min on 32 vCPUs (AMD EPYC)."]}}